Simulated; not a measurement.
{"formula": "KCu4AsS4", "space_group": "P2_1", "property": "the gap in a hybrid whose exact exchange follows the crystal's screening at every distance", "method": {"name": "a range-separated dielectric-dependent hybrid, starting from the crystal as relaxed in r²SCAN", "program": "dft", "run_in": "DD-RSH-CAM with spin–orbit coupling", "in_general": "DD-RSH-CAM (Chen et al., 2018, Phys. Rev. Materials 2, 073803) has full exact exchange at short range, and at long range a share 1/ε∞, by r²SCAN. Elements beyond Ni bring spin–orbit coupling, except beside some lanthanides. Zero-point motion is omitted. On 37 semiconductors without O or Cu, at measured cells, its mean error was 0.16 eV, and plain HSE06's 0.22. Many oxides' gaps are 0.5 to 1 eV too wide. The DFT code gives the permittivity, the screening and the levels. Our own scripts fit the range, and find the band edges, taking levels between the k-mesh's points from a like hybrid of shorter range.", "caveats": ["In our tests DD-RSH-CAM gives Cu₂O its measured gap, but makes those of CuCl, CuBr and CuI 0.5 to 0.8 eV too wide."]}, "notes": ["The DFT code calculated the crystal as relaxed in r²SCAN, with no atom moved, and made its orbitals self-consistent in the dielectric-dependent hybrid DD-RSH-CAM. Here its share of exact exchange falls from 100% at short range to 13.2% at long range, and the rest is PBE's. The share is half way down when two electrons are 0.38 Å apart.", "In our tests DD-RSH-CAM gives Cu₂O its measured gap, but makes those of CuCl, CuBr and CuI 0.5 to 0.8 eV too wide."], "values": {"band_gap_by_DD-RSH-CAM_in_eV": 2.78, "excess_of_the_least_direct_gap_over_the_band_gap_by_DD-RSH-CAM_in_eV": 0.01, "electronic_permittivity_by_r²SCAN": 7.55, "inverse_range_of_the_screening_in_Å⁻¹": 1.27}, "structure": {"cell": {"a": 6.498, "b": 6.388, "c": 9.571, "beta": 102.97}, "sites": [["K", "2a", 0.1749, 0, 0.1363], ["Cu", "2a", 0.1347, 0.4907, 0.3889], ["Cu", "2a", 0.2065, 0.143, 0.5462], ["Cu", "2a", 0.4242, 0.1156, 0.8739], ["Cu", "2a", 0.48, 0.8543, 0.514], ["As", "2a", 0.3014, 0.6392, 0.7474], ["S", "2a", 0.0375, 0.4421, 0.6017], ["S", "2a", 0.1138, 0.9059, 0.8082], ["S", "2a", 0.3438, 0.4379, 0.9481], ["S", "2a", 0.4391, 0.622, 0.341]], "relaxed_in": "r²SCAN", "starting_structure": "a measured one from the Crystallography Open Database"}, "notes_on_the_results": {"notes": ["The share at long range is the inverse of the electronic permittivity, which by perturbation theory in r²SCAN is 7.55, the mean of the principal values 6.56, 8.03 and 8.07.", "The inverse range, μ = 1.27 Å⁻¹, is fitted to the screening, as calculated at 1636 wavevectors in the random-phase approximation on r²SCAN's bands.", "Band gap in DD-RSH-CAM, with spin–orbit coupling: 2.78 eV, indirect, from a point near k = (0.12, 0, −0.08) to the zone-boundary point k = (0, 0, 0.5). The least direct gap is 2.79 eV, at the zone-boundary point k = (0, 0, 0.5). Without the coupling the band gap is 2.79 eV. The change that the coupling makes was found on a coarser k-mesh. Here k is in the reciprocal axes of the conventional cell."]}, "run_times": {"this_calculation": ["r²SCAN DFPT permittivity and Born charges with their ground state (20 atoms, 60 k-points, further k-points of its own for the field's response): 54 s on 16 vCPUs (AMD EPYC).", "RPA@r²SCAN dielectric matrix at one q-point with its ground state (20 atoms, 2 k-points, 1,615 empty bands, 150 eV screening cutoff): 69 s on 16 vCPUs (Intel Xeon).", "DD-RSH-CAM single point (20 atoms, 48 k-points): 5.0 min on 32 vCPUs (Intel Xeon).", "DD-RSH-CAM single point (20 atoms, 12 k-points): 2.0 min on 16 vCPUs (Intel Xeon).", "DD-RSH-CAM's screened stand-in single point with band energies (20 atoms, 48 k-points, bands at 7 k-points): 7.1 min on 32 vCPUs (AMD EPYC).", "DD-RSH-CAM's screened stand-in single point with band energies (20 atoms, 12 k-points, bands at 9 k-points): 4.2 min on 16 vCPUs (AMD EPYC).", "r²SCAN+SOC single point with band energies (20 atoms, 18 k-points, with a search for the band edges over many further k-points): 33 s on 16 vCPUs (Intel Xeon).", "DD-RSH-CAM+SOC single point (20 atoms, 12 k-points): 16 min on 16 vCPUs (AMD EPYC).", "DD-RSH-CAM's screened stand-in+SOC single point with band energies (20 atoms, 12 k-points, bands at 3 k-points): 5.7 min on 32 vCPUs (AMD EPYC).", "Together these used 16 vCPU-hours."]}}